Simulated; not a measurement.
{"film": "amorphous In–Ga–Zn oxide (In:Ga:Zn = 1:3:6)", "defect": "an oxygen vacancy", "method": "Plane-wave PAW DFT in VASP 6.6.1, with the potentials In_d, Ga_d_GW, Zn, O and H, at 450 eV, in a periodic amorphous cell of about 72 metal atoms, made self-consistent at the one k-point (¼, ¼, ¼). Each run begins with a rough one in PBEsol, which in a charged cell gives a BRMIX warning, as it starts from neutral atoms. Every run is a single point at a structure that r²SCAN relaxed in our DFT code, in a cell that a learned potential had quenched. A defect's structure is a minimum from a search about one site. It needn't be the lowest there, nor its charge the stable one. The cell has one defect for about 100 O, and a uniform background cancels any charge. Its O are matched to the perfect film's by the least movement, which also names any vacant site, and a distance from the defect is from the nearest of that site and its H. r²SCAN and LAK are meta-GGAs, and HSE06 is a screened hybrid. A shift is a core electron's binding energy, as XPS sees it, less its element's mean in the perfect cell. An initial-state shift has no hole, and is that of the depth of r²SCAN's 1s level, for the metals too. A shift with the hole comes from the cost in total energy of taking an electron from one atom's O 1s, In 3d, Ga 2p or Zn 2p shell and out of the cell, while the valence electrons relax, without spin, and the atoms and the other core electrons are held. That cost less the 1s level's depth is set against its mean over eight O, or two atoms of that metal, drawn at random from the perfect cell, and the difference is added to the initial-state shift. A defect's cell is aligned with the perfect one on the levels of the half of the atoms that lie furthest from the defect. The atoms described are any hydroxyl's O, the nearest metal to any H on metal and, where electrons are trapped, the nearby metal or pair of metals whose spheres gain most s electrons in r²SCAN. Beside an H, those must also match the metals that hold the electrons in our DFT code. If that leaves no O or no metal, the most changed one is added, which is that within 4 Å whose 1s level the defect moves most, up or down. In, Ga and Zn count as bonded to O within 2.65, 2.35 and 2.5 Å, and to H within 2.45, 2.2 and 2.25, and H to O within 1.3.", "film's_making": "The film is modelled by 8 cubic, periodic and stoichiometric cells of 154 atoms, with no surface and no hydrogen of their own. A learned potential cooled each from a melt, at 10 K/ps from 1,900 to 700 K, at no pressure. r²SCAN relaxed the cells to zero pressure, though a cube keeps a shear stress of about 1 GPa, and aged them: it put a vacancy (neutral, and +2) or a proton at each O, or a hydride beside each metal atom, relaxed, undid that and relaxed again, and kept any form that was over 0.04 eV lower with no O–O or metal–metal bond. A wider search can still find lower ones. A sputtered or ALD film isn't made so, and its structure may differ.", "known_errors": "An initial-state shift can have the wrong sign beside a defect: in our first 450 or so defects, r²SCAN's hole added 0.4 to 1.0 eV at a hydroxyl, and took 0.3 to 1.0 eV from a metal with trapped electrons, 0.2 ± 0.1 from a hydride's metal and 0.1 ± 0.2 from an O beside a vacancy. Beside a charged defect that was alone, with no free carriers, the shifts would be roughly 0.2 eV higher for each positive charge and lower for each negative one, which can be 100% of them, and that isn't added. The few drawn atoms leave the zero of the shifts with a hole unsure by about 0.04 eV, or 8% of a shift of 0.5 eV. In five defects' cells, a cutoff of 600 eV or four k-points moved r²SCAN's shifts by at most 0.01 eV, or 2% of their mean size. Between gases, such shifts were within about 5% of those of PySCF with all electrons, though each metal had only two or three gases. No larger cell was tried, and no second code has repeated a film.", "lab_check": "Against hydroxyls' measured O 1s shifts in eight crystalline hydroxides and oxyhydroxides, r²SCAN's were 14% (0.16 eV) off on average, mostly too small, which passes our bar of 25%. LAK's and HSE06's were 12% off. In amorphous InGaZnO₄, ZnGa₂O₄ and ZnAl₂O₄, seven separations of O 1s from a metal's line, less the same in that metal's own oxide, were 92% (0.23 eV) off in r²SCAN, which misses that bar, though the sources themselves scatter by 0.1 to 0.3 eV. The shifts of metal–metal bonds in GaSe and InSe had the right sign and were 33% too small, but are too few for a test. No shift at a vacancy or a hydride was checked.", "series": "XPS shifts: oxygen vacancies in amorphous In–Ga–Zn oxide (In:Ga:Zn = 1:3:6)", "cell": {"name": "cell 2, site 127", "atoms_with_no_defect": "In7 Ga21 Zn42 O84", "side_Å": 12.38, "film's_density_g/cm³": 5.44}, "charge": "0", "metals_about_the_vacant_site_in_the_perfect_film": "GaZn3", "atoms_within_4_Å_of_the_defect_or_described_below,_by_their_numbers_in_this_cell,_xyz_in_Å": "the vacant site: 0.00 0.00 0.00; Ga 27: -0.34 -0.18 1.53; Zn 38: -1.03 1.03 -0.72; Zn 43: 1.50 1.12 0.05; Zn 32: -1.29 -1.70 -1.33; O 119: -2.04 -0.86 1.61; O 75: -2.54 -0.19 -1.46; O 109: -0.06 1.20 2.70; O 130: 0.38 -1.77 2.36; O 133: 2.87 -0.11 0.83; O 78: -0.59 1.27 -2.64; O 152: 0.13 -1.87 -2.54; O 105: -1.97 2.55 0.18; Zn 66: 0.67 -3.09 0.88; O 85: 2.14 1.99 -1.54; O 89: -1.12 -3.15 -0.08; O 84: 1.10 3.12 0.62; Zn 40: -0.60 2.85 1.78; Zn 50: 2.03 -1.84 -2.08; O 137: 2.10 -2.99 -0.43; Zn 58: 0.21 -0.23 -3.68", "atoms": [{"line": "O 1s of atom 75", "is": "the most changed O within 4 Å", "neighbours_(and_how_many_O_each_metal_has)": "Ga at 1.90 Å (4 O), Zn at 1.96 Å (3 O), Zn at 2.03 Å (5 O), Zn at 2.07 Å (3 O)", "from_the_defect_Å": 2.93, "in_the_perfect_film": "Ga at 1.88 Å (4 O), Zn at 2.02 Å (4 O), Zn at 2.03 Å (5 O), Zn at 2.05 Å (4 O)", "moved_from_there_Å": 0.04, "initial-state_shift_in_r²SCAN_eV": 0.43, "of_which_the_change_from_the_perfect_film_eV": 0.24, "shift_with_the_hole_eV": {"r²SCAN": 0.25, "LAK": 0.25, "HSE06": 0.26}}, {"line": "Ga 2p of atom 27", "is": "a metal with a share of the trapped electrons", "neighbours": "O at 1.83, 1.83 and 1.93 Å; nearest metal Zn at 2.64 Å", "from_the_defect_Å": 1.58, "in_the_perfect_film": "O at 1.79, 1.80, 1.87 and 1.87 Å; nearest metal Zn at 3.11 Å", "moved_from_there_Å": 0.3, "s_electrons_gained_in_r²SCAN": 0.06, "initial-state_shift_in_r²SCAN_eV": 0.17, "of_which_the_change_from_the_perfect_film_eV": 0.28, "shift_with_the_hole_eV": {"r²SCAN": -0.36, "LAK": -0.38, "HSE06": -0.38}}], "other_atoms_within_4_Å": {"columns": "the atom (and its neighbours), its distance from the defect in Å, its initial-state shift in r²SCAN, and the change in that from the perfect film, in eV", "rows": ["Zn 38 (3 O, was 4 O) 1.62 1.02 0.77", "Zn 43 (3 O, was 4 O) 1.87 0.67 0.78", "Zn 32 (3 O, was 4 O) 2.52 0.78 0.75", "O 119 (Ga2Zn) 2.74 -0.26 -0.07", "O 109 (GaZn2) 2.95 -0.39 -0.20", "O 130 (Ga3Zn) 2.97 0.62 -0.16", "O 133 (GaZn2) 2.99 -0.28 0.03", "O 78 (GaZn3) 2.99 0.00 0.01", "O 152 (Zn4) 3.16 -0.17 0.14", "O 105 (GaZn3) 3.23 0.36 -0.19", "Zn 66 (4 O) 3.28 -0.04 0.04", "O 85 (InGaZn) 3.31 -0.41 0.04", "O 89 (Zn4) 3.34 0.33 0.16", "O 84 (InZn3) 3.37 -0.35 -0.04", "Zn 40 (5 O) 3.41 -0.09 -0.01", "Zn 50 (4 O) 3.44 -0.11 -0.03", "O 137 (Zn4) 3.68 -0.14 0.07", "Zn 58 (5 O, was 4 O) 3.70 -0.28 -0.03"]}, "initial-state_shifts_in_r²SCAN_of_the_cell's_83_O": {"mean_change_from_the_perfect_film_of_the_12_within_4_Å_eV": 0.0, "greatest_eV": {"here": 0.62, "at_the_same_sites_in_the_perfect_film": 0.78}, "number_over_+0.8_eV": {"here": 0, "at_the_same_sites_in_the_perfect_film": 0}}, "mean_seconds_for_one_hole_on_16_vCPUs,_with_the_last_two_starting_from_r²SCAN's_orbitals": {"the start in PBEsol": 198, "r²SCAN": 250, "LAK": 320, "HSE06": 2741}, "run_times": ["r²SCAN ground state, with core levels and field gradients, in VASP, 2 runs (153 to 154 atoms): 357 to 397 s each on 16 vCPUs (Intel Xeon).", "single points with a core hole in r²SCAN, then LAK, then HSE06, in VASP, 2 runs (153 atoms): 3,493 to 3,527 s each on 16 vCPUs (AMD EPYC).", "LAK ground state, with core levels and field gradients, in VASP (153 atoms): 607 s on 16 vCPUs (AMD EPYC).", "HSE06 ground state, with core levels and field gradients, in VASP (153 atoms): 3,220 s on 16 vCPUs (AMD EPYC)."]}